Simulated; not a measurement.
{"formula": "MnPt3O6", "space_group": "Cmmm", "property": "dielectric response", "method": {"name": "r²SCAN+U (U = 1.7 eV on Mn) finite displacements for the vibrations and the Born charges, by forces and Berry phases, and PBEsol+U (U = 3.9 eV on Mn) perturbation theory for the electronic permittivity, at 0 K, in its magnetic order", "program": "dft", "known_error": "In our tests on magnetic insulators, nearly all with a U, PBEsol's electronic permittivity on its own structures was typically 17% above the measured one (17 crystals, whose mean errors ran from 5 to 40%), and in CrN, where it stood in as it does here, both permittivities were about 35% above those of one measured film."}, "notes": ["The indices and the reflectance, at normal incidence, hold well below the gap and above the vibrations, and the polarisability is by Clausius and Mossotti's relation. A single permittivity is a mean over directions, and the single index and the reflectance follow from the mean electronic permittivity. The principal indices are listed lowest first, and the birefringence is their spread.", "Tensors have x along a and y in the plane of a and b, and a Born tensor is that of the atom at its site's listed position, with a row for each direction of the field. An element's sites are numbered in the structure's order.", "The listed frequencies are harmonic, at Γ and transverse, with each degenerate set given once. Stability away from Γ wasn't calculated.", "The values leave out spin–orbit coupling.", "The remaining notes are on the crystal's structure and ground state.", "In our tests on oxides of divalent Mn or Ni, the gap in r²SCAN with a U was mostly too narrow, by up to 1.8 eV.", "r²SCAN+U can choose the wrong magnetic order, or give one to a crystal that really has none."], "caution": "Some of these results are doubtful; see the notes after them.", "values": {"static_permittivity": 18.2, "electronic_permittivity": 13.5, "ionic_permittivity": 4.65, "refractive_index": 3.68, "principal_refractive_indices": [3.299, 3.363, 4.287], "birefringence": 0.988, "reflectance_below_the_gap": 0.328, "electronic_polarisability_Å3_per_formula_unit": 22.0, "static_permittivity_tensor": [[15.3, 0, 0], [0, 15.5, 0], [0, 0, 23.7]], "electronic_permittivity_tensor": [[10.9, 0, 0], [0, 11.3, 0], [0, 0, 18.4]], "born_charges_e": [{"site": "Mn", "mean": 2.64, "tensor": [[2.2, 0, 0], [0, 3.58, 0], [0, 0, 2.12]]}, {"site": "Pt1", "mean": 0.44, "tensor": [[1.81, 0, 0], [0, 0.81, 0], [0, 0, -1.29]]}, {"site": "Pt2", "mean": 2.92, "tensor": [[2.21, 1.35, 0], [0.94, 1.36, 0], [0, 0, 5.19]]}, {"site": "O1", "mean": -1.7, "tensor": [[-2.95, 0, 0], [0, -1.39, 0], [0, 0, -0.76]]}, {"site": "O2", "mean": -1.38, "tensor": [[-0.63, 0.46, 0], [0.46, -1.09, 0], [0, 0, -2.42]]}], "infrared_active_frequencies_cm-1": [116, 133, 133, 159, 162, 207, 231, 239, 371, 441, 516, 539, 607, 621, 687, 711], "permittivity_that_each_adds": [0.93, 1.01, 0.82, 0.0, 0.02, 0.0, 0.1, 0.22, 0.15, 0.02, 0.05, 0.14, 0.45, 0.61, 0.1, 0.02], "other_optical_frequencies_cm-1": [128, 284, 311, 370, 482, 530, 541, 612, 624, 687, 714], "highest_polar_longitudinal_frequency_cm-1": 714}, "structure": {"cell": {"a": 7.153, "b": 10.042, "c": 3.185}, "sites": [["Mn", "2a", 0, 0, 0], ["Pt", "2b", 0.5, 0, 0], ["Pt", "4f", 0.25, 0.25, 0.5], ["O", "4j", 0, 0.1534, 0.5], ["O", "8p", 0.2102, 0.372, 0]], "relaxed_in": "r²SCAN+U (U = 1.7 eV on Mn)", "starting_structure": "a calculated one from the Materials Project"}, "ground_state": {"method": "r²SCAN+U", "program": "dft", "energy_above_hull_meV_per_atom": 0, "magnetic_order": "antiferromagnetic"}, "notes_on_the_results": {"notes": ["Perturbation theory here doesn't take r²SCAN with spin, so the electronic permittivity is PBEsol+U's, on the same structure. HSE06 gave no electronic permittivity. The response to a field didn't converge with the k-points of our usual mesh, and no finer one was run. So PBEsol stood in for HSE06, with a U of 3.9 eV on Mn. In our tests PBEsol+U's value was 8 to 34% above HSE06's in seven magnets, and 81% in one with a narrow gap, so it doesn't compare well with another crystal's in HSE06.", "Of the 4.65 that the ions add to the mean permittivity, 1.01 comes from the vibration at 133 cm⁻¹ (kinetic energy 64% Pt and 33% Mn), 0.93 from that at 116 cm⁻¹ (75% Mn and 24% Pt) and 0.82 from that at 133 cm⁻¹ (61% Pt and 35% Mn). The polar vibrations' mean frequency, weighted by what each adds and taken over inverse squares, is 159 cm⁻¹.", "The lowest optical vibration's kinetic energy is 75% Mn and 24% Pt, and the highest one's 100% O.", "With so narrow a gap the electronic permittivity can be far off.", "The structure's symmetry forbids piezoelectricity.", "For comparison, the crystal was relaxed again and calculated wholly in PBEsol, with a U of 3.9 eV on Mn. Its volume there is 0.8% smaller. That gives a mean electronic permittivity of 13.32 and a static one of 17.6, with the lowest vibration at 119 cm⁻¹. That relaxation, and any run in PBEsol with phonons or Berry phases, count in this record's times, but not in its values."]}, "run_times": {"this_property": ["r²SCAN+U finite-difference Γ-point phonons with their ground state (20 atoms, 192 k-points, spin-polarised): 16 min on 16 vCPUs (AMD EPYC).", "r²SCAN+U single point with Berry-phase polarisation, 14 runs (20 atoms, 6×6×6 k-mesh, spin-polarised): 88 s to 7.1 min each on 16 vCPUs (AMD EPYC), summing to 46 min.", "HSE06 single point (20 atoms, 45 k-points, spin-polarised): 2.7 min on 16 vCPUs (AMD EPYC).", "HSE06 DFPT permittivity and Born charges with their ground state (20 atoms, 45 k-points, spin-polarised): 35 min on 32 vCPUs (AMD EPYC).", "PBEsol+U single point, 6 runs (20 atoms, spin-polarised): from 8 s (3×3×3 k-mesh, light settings) to 17 s (48 k-points) on 4 vCPUs (AMD EPYC), summing to 62 s.", "PBEsol+U single point, 3 runs (20 atoms, spin-polarised): from 10 s (192 k-points) to 12 s (6×6×6 k-mesh) on 16 vCPUs (AMD EPYC), summing to 33 s.", "PBEsol+U search for the lowest filling of the orbitals, 3 runs (20 atoms, 16 k-points, spin-polarised, light settings): 9 to 10 s each on 4 vCPUs (AMD EPYC), summing to 28 s.", "PBEsol+U single point with band energies, 6 runs (20 atoms, 192 k-points, spin-polarised): from 10 s (bands at 10 k-points) to 25 s (bands at 103 k-points) on 16 vCPUs (AMD EPYC), summing to 99 s.", "PBEsol+U DFPT permittivity and Born charges with their ground state (20 atoms, 192 k-points, 8×8×8 k-mesh for the field's response in a reduced basis, spin-polarised): 9.2 min on 32 vCPUs (AMD EPYC).", "PBEsol+U relaxation (20 atoms, 75 k-points, spin-polarised, 5 steps): 20 s on 16 vCPUs (AMD EPYC).", "PBEsol+U DFPT Γ-point phonons, permittivity and Born charges with their ground state (20 atoms, 192 k-points, 8×8×8 k-mesh for the field's response in a reduced basis, spin-polarised): 18 min on 32 vCPUs (AMD EPYC).", "Together these used 51 vCPU-hours."]}}